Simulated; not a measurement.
{"formula": "Ba3Ga3Si", "space_group": "Imm2", "property": "plasma frequency and Fermi velocity", "method": {"name": "r²SCAN", "program": "The DFT code and BoltzTraP2 26.3.1", "known_error": "In our tests on 28 metals, its plasma frequencies missed the measured ones by 13% in the median and were mostly too high, most of all in the magnets Fe and FeSn, at 1.7 and 2.6 times the measured."}, "notes": ["BoltzTraP2 interpolated the bands from 484 irreducible k-points. The sums over the Fermi surface are at 300 K, without spin–orbit coupling. The plasma frequency is Drude's, unscreened. All electrons are taken to have one mean free path λ, which isn't calculated. Correlations that make electrons heavier are left out.", "These are the figures of the magnetic order that is given, and can change much with that order."], "caution": "The crystal's structure or ground state is in some doubt; see the notes after the results.", "structure": {"cell": {"a": 4.354, "b": 5.026, "c": 20.439}, "sites": [["Ba", "2a", 0, 0, 0], ["Ba", "2a", 0, 0, 0.3603], ["Ba", "2b", 0, 0.5, 0.6768], ["Ga", "2a", 0, 0, 0.5511], ["Ga", "2a", 0, 0, 0.8061], ["Ga", "2b", 0, 0.5, 0.2403], ["Si", "2b", 0, 0.5, 0.1185]], "relaxed_in": "r²SCAN", "starting_structure": "a calculated one from the Alexandria database"}, "values": {"plasma_frequency_eV": 1.6, "rms_fermi_velocity_1e5_m_per_s": 2.56, "resistivity_times_mean_free_path_1e-16_ohm_m2": 53.7, "lowest_plasma_frequency_eV": 0.91, "highest_plasma_frequency_eV": 1.89, "resistivity_times_mean_free_path_along_best_axis_1e-16_ohm_m2": 37.1, "resistivity_times_mean_free_path_along_worst_axis_1e-16_ohm_m2": 160, "spin_polarisation_of_current_percent": 13}, "ground_state": {"method": "r²SCAN", "program": "dft", "energy_above_hull_meV_per_atom": 28, "magnetic_order": "ferromagnetic", "kind_of_order_is_decided_in_this_method": false}, "notes_on_the_results": {"notes": ["The plasma frequency is 1.89 eV along a, 1.80 along b and 0.91 along c, with a root mean square of 1.60.", "The resistivity times λ is 37.1 × 10⁻¹⁶ Ω m² along a, 44.2 along b and 160 along c, with a harmonic mean of 53.7.", "The mean plasma frequency is 1.20 eV for the majority spin and 1.05 eV for the minority spin, which add in squares. In these sums the two spins have 0.20 and 0.27 states per eV and atom, with root-mean-square velocities of 2.95 and 2.23 × 10⁵ m/s. With one relaxation time, the current's spin polarisation is 13%, in favour of the majority spin.", "The remaining notes are on the crystal's structure and ground state.", "The magnetic order is undecided, since no order with opposed spins was tried. DFT often gives a metal weak moments that the real one lacks, so this one's may not be real."]}, "run_times": {"this_property": ["r²SCAN single point with band energies, 5 runs (7 atoms, 432 k-points, spin-polarised): from 32 s (bands at 73 k-points) to 61 s (bands at 320 k-points) on 16 vCPUs (AMD EPYC), summing to 3.8 min.", "BoltzTraP2, band interpolation and Boltzmann transport, 3 runs (7 atoms, 10 bands): from 3 s (73 irreducible k-points) to 7 s (484 irreducible k-points) on 4 vCPUs (AMD EPYC), summing to 13 s.", "Together these used 62 vCPU-minutes."]}}